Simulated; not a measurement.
{"step": "AlCl2F* → AlClF* + Cl*", "face": "γ-TiAl(110)", "about": "Part of a network of reactions for the thermal atomic layer deposition of TiAl on itself. The slab was cut from the crystal at rev-vdW-DF2's lattice (a = 2.808, c = 4.064 Å), and is 8.4 Å thick, with its lowest 57% of atoms held and Al outermost. Its indices are those of the usual four-atom cell, whose a is √2 times that one. In rev-vdW-DF2 it had the lowest surface energy, by only 1 to 3%, of 8 endings of 5 low-index faces that aren't polar, each in its smallest cell, at chemical potentials midway between those of the film's equilibria with its two neighbouring solids. In rev-vdW-DF2's tests of this slab with Cl, CO and an adatom, a finer k-mesh than the energies' moved an energy of adsorption by up to 0.02 eV (1.3%), a wider cell (where the site was the same) by 0.02 eV (1.4%), and more held layers by 0.09 eV (6.0%), where the percentages are of those energies' mean size. The film is taken to be this form of the crystal, though it may grow in another, or be amorphous. The clean slab has no moment in rev-vdW-DF2, but r²SCAN+rVV10 has a magnetic state that is 5 meV an atom lower, which isn't used.", "method": "Plane-wave PAW DFT in our DFT code. rev-vdW-DF2 made the structures and vibrations, from starts that learned potentials proposed, and r²SCAN+rVV10, optB88-vdW and RPBE are single points on those structures. optB88-vdW is close kin to rev-vdW-DF2, so their agreement shows little, and RPBE has no dispersion, so it binds large fragments too weakly. A star marks what is adsorbed. Each fragment is alone in its cell on a clean face, where a film that grows is crowded and rough. Energies are electronic, with no zero-point energy unless they say so. The slab is Al48Ti36, with its lowest 48 atoms held, in a cell of 1.37 nm² by 25 Å, with a dipole correction. Its k-mesh is 2×2 shifted for structures and 3×3 for energies, which are extrapolated from a Gaussian smearing of 0.2 eV. Each energy had a search for lower electronic states. rev-vdW-DF2's also tested for a magnet, and the other methods have spin only where it found one. Wavenumbers are with the slab held still, so by the reduced mass the stretch of a bond to one of its atoms is too low, by up to about half where that atom is much the lighter. Reactants and products are each at their lowest found, and apart, from runs that aren't among those timed here. Free molecules and solids were relaxed in rev-vdW-DF2 too, in cells and meshes of their own, and each method has one cutoff for them and the slab. Atoms count as bonded within 1.22 times the sum of their covalent radii plus 0.1 Å, and hollows of different stacking aren't told apart.", "search": "The learned potential PET-MAD began 18 scans and 40 guesses with the bonds half made, and refined the lowest, which it also tried at 24 other places. Another learned potential climbed from 32 copies of the lowest tops. DFT tried 4 of the lowest paths, and a lower one may exist. Moves between sites and conformers are taken to be faster than the step. One calculator jumped between all these structures, which is the likely cause of any warning on its trajectory's energy.", "known_errors": ["Against 15 barriers of small molecules on Ru, Rh, Ir and NiAl, derived from measurements (three are those of functionals that match molecular beams, one of them RPBE), the mean absolute error was 0.41 eV (46% of the mean size) in rev-vdW-DF2, 0.50 (55%) in r²SCAN+rVV10, 0.35 (39%) in optB88-vdW and 0.16 (18%) in RPBE. On average rev-vdW-DF2 put the 7 from the gas 0.56 eV (77%) too low, the 5 splittings on the surface 0.29 eV (31%) too low and the 3 recombinations 0.28 eV (22%) too high. In rev-vdW-DF2, 29 differences between them of over 0.2 eV (0.87 on average) were 58% off, and 86% had the right sign. So rev-vdW-DF2 missed our pass mark (0.2 eV and 25%, with differences under 50% off and 85% right in sign). RPBE met it. Trends between faces are barely tested. No measured case had a halogen, a precursor or a large ligand, or was on Mo or a silicide.", "In all 26 whole reactions that were checked against tabulated enthalpies (of metal halides, carbonyls and RuO₄), all four methods put the way from the gaseous precursor to the film too far uphill, by a mean 1.6 to 1.9 eV a molecule (47% to 57% of the mean size). Their spread doesn't show this error, and how it's shared among the steps is unknown.", "A random 162 steps were searched again on PET-MAD alone, about three times as hard and from another seed. In rev-vdW-DF2 its top was over 0.1 eV lower (about 14% of a typical barrier) in 24, and that much higher in 11. Only 10 of the lower ones were converged saddles that lead to the products, and those were at most 0.5 eV lower.", "As a test of the program alone, VASP made r²SCAN+rVV10 single points on the same structures for 1099 steps of smaller fragments without spin. Its barriers differed from our DFT code's by a mean 0.004 eV (0.6% of their mean size), and by at most 0.03."], "outcome": "The top is a saddle that was converged on DFT's forces, with a negative curvature along its mode. DFT relaxations from its two sides gave the structures before and after it. Those could stop at 0.05 eV/Å, so either may be a shelf and no true minimum.", "top_above_the_reactants_eV": {"rev-vdW-DF2": 0.32, "r²SCAN+rVV10": 0.39, "optB88-vdW": 0.32, "RPBE": 0.32, "range": "0.07 eV, 21% of their mean size (0.07 eV without RPBE)"}, "top_above_the_free_molecule_eV": {"rev-vdW-DF2": -1.79, "r²SCAN+rVV10": -1.93, "optB88-vdW": -1.8, "RPBE": -1.08, "range": "0.85 eV, 52% of their mean size (0.14 eV without RPBE)", "signs": "agree"}, "reaction_energy_eV": {"rev-vdW-DF2": 0.26, "r²SCAN+rVV10": 0.32, "optB88-vdW": 0.26, "RPBE": 0.21, "range": "0.11 eV, 42% of their mean size (0.06 eV without RPBE)", "signs": "agree"}, "rates": {"about": "By transition-state theory, at kT/h over the highest in free energy of the top and the two sides, with no tunnelling, diffusion or count of equivalent paths. Where two fragments meet, a constant is per site, and is to be multiplied by both coverages. The adsorbate's atoms vibrate harmonically on a rigid slab, with imaginary modes and those under 50 cm⁻¹ raised to that, which understates the entropy of what is loosely bound.", "°C": [200, 300, 400], "forward": {"rev-vdW-DF2_zero_point_change_to_the_top_eV": -0.01, "rev-vdW-DF2_prefactor_over_the_top_at_300_°C_per_s": "6.1e+12", "log10_rate_constant_per_s": {"rev-vdW-DF2": [9.4, 10.1, 10.5], "r²SCAN+rVV10": [8.7, 9.5, 10.0], "optB88-vdW": [9.5, 10.1, 10.5], "RPBE": [9.5, 10.1, 10.5], "range": [0.8, 0.6, 0.5], "range_without_RPBE": [0.8, 0.6, 0.5]}}, "backward": {"rev-vdW-DF2_zero_point_change_to_the_top_eV": 0.0, "rev-vdW-DF2_prefactor_over_the_top_at_300_°C_per_s": "2.1e+12", "log10_rate_constant_per_s": {"rev-vdW-DF2": [11.6, 11.8, 11.9], "r²SCAN+rVV10": [11.6, 11.8, 11.8], "optB88-vdW": [11.7, 11.8, 11.9], "RPBE": [11.2, 11.4, 11.5], "range": [0.5, 0.4, 0.4], "range_without_RPBE": [0.1, 0.0, 0.1]}}, "from_the_gas": {"about": "Of an ideal gas that is trapped at every collision, and then either leaves or takes this step, on 15 sites a nm².", "collisions_per_site_and_s_at_10_Pa": [7500.0, 6800.0, 6300.0], "log10_chance_per_collision": {"rev-vdW-DF2": [0.0, 0.0, 0.0], "r²SCAN+rVV10": [0.0, 0.0, 0.0], "optB88-vdW": [0.0, 0.0, 0.0], "RPBE": [0.0, 0.0, 0.0], "range": [0.0, 0.0, 0.0], "range_without_RPBE": [0.0, 0.0, 0.0]}}}, "in_rev-vdW-DF2": {"apart": {"AlCl2F*": "Al to 4 Al and 1 Ti; Cl to 1 Al (×2); F to 1 Al", "AlClF*": "Al to 4 Al and 1 Ti; F to 1 Al", "Cl*": "Cl to 2 Al"}, "along_the_path": {"before": {"eV_against_the_top_on_the_structures_mesh": -0.31, "parting_Al1–Cl3_Å": 2.29, "bonded": "Al to 4 Al and 1 Ti; Cl to 1 Al; F to 1 Al"}, "top": {"eV_against_the_top_on_the_structures_mesh": 0.0, "parting_Al1–Cl3_Å": 3.04, "bonded": "Al to 4 Al and 1 Ti; Cl to 2 Al; F to 1 Al"}, "after": {"eV_against_the_top_on_the_structures_mesh": -0.07, "parting_Al1–Cl3_Å": 3.56, "bonded": "Al to 4 Al and 1 Ti; Cl to 2 Al; F to 1 Al"}}, "at_the_top": {"bonds_to_the_slab_Å": {"Al1–Ti(s)": [2.63], "Al1–Al(s)": [2.73, 2.83, 2.91, 3.01], "Cl3–Al(s)": [2.31, 2.83], "F4–Al(s)": [1.91]}, "own_bonds_Å": {"Al1–Cl2": 2.14, "Al1–F4": 1.84}, "bader_charge_e": -1.49, "bader_charges_e": {"Al1": 1.12, "Cl2": -0.81, "Cl3": -0.83, "F4": -0.97}, "work_function_eV": {"clean": 4.29, "with_it": 4.91}, "d_band_centre_of_the_bonded_atoms_when_clean_eV": 1.13, "largest_move_of_a_slab_atom_Å": 0.18, "wavenumbers_cm-1": "80i 55 59 70 109 143 176 201 238 310 473 507", "structure_Å": "Al1 0.00 0.00 1.36; Cl2 -0.58 1.08 3.11; Cl3 -1.93 -2.21 2.15; F4 1.39 -1.07 1.90; Ti(s) -0.08 0.16 -1.26; Al(s) 2.07 -1.28 0.13; Al(s) -2.21 -1.22 0.08; Al(s) 2.01 1.58 -0.04; Al(s) -2.17 1.57 0.00; Al(s) -2.11 -4.06 0.02"}}, "notes": ["No barrier was sought between the gas and its adsorbed state."], "run_times": ["a search for a fragment's poses with the learned potential PET-MAD (88 atoms): 381 s on 16 vCPUs (AMD EPYC).", "a search for a step's saddles with the learned potential PET-MAD (88 atoms): 635 s on 16 vCPUs (Intel Xeon).", "rev-vdW-DF2 search for a saddle and its ends in our DFT code, with the learned potential PET-MAD choosing the steps, 2 runs (88 atoms): 278 to 489 s each on 16 vCPUs (AMD EPYC).", "rev-vdW-DF2 relaxation of a slab in our DFT code (84 atoms): 24 s on 16 vCPUs (AMD EPYC).", "rev-vdW-DF2 single point on a slab in our DFT code, with a search for lower electronic states, 3 runs (84 to 88 atoms): 22 to 341 s each on 16 vCPUs (AMD EPYC, Intel Xeon).", "r²SCAN+rVV10 single point on a slab in our DFT code, with a search for lower electronic states, 2 runs (84 to 88 atoms): 85 to 196 s each on 16 vCPUs (AMD EPYC, Intel Xeon).", "optB88-vdW single point on a slab in our DFT code, with a search for lower electronic states, 2 runs (84 to 88 atoms): 35 to 57 s each on 16 vCPUs (AMD EPYC).", "RPBE single point on a slab in our DFT code, with a search for lower electronic states, 2 runs (84 to 88 atoms): 26 to 43 s each on 16 vCPUs (AMD EPYC, Intel Xeon).", "searches for saddles and their ends with a learned potential, and not DFT (88 atoms): 28 s on one shared H100.", "rev-vdW-DF2 force constants of an adsorbate by finite differences in our DFT code (88 atoms): 337 s on 16 vCPUs (AMD EPYC)."]}